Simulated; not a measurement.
{"formula": "C7H5N", "space_group": "Pc", "property": "orbital make-up of the electronic states", "method": {"name": "r²SCAN+rVV10, with Löwdin's projections of the states", "program": "our DFT code", "known_error": "In our tests on 61 crystals, our DFT code and VASP agreed within 0.05 eV on a centre and 1 point on a share nine times in ten, but another choice of orbitals often changes a share by 10 to 60% of itself, and typically moves a centre by 0.1 eV, or by 0.3 for an early metal's d and 0.7 for a metal's p."}, "notes": ["Our DFT code projects the states on free atoms' orbitals, made orthogonal by Löwdin's method, and our own script averages over energy, so counts and shares are approximate.", "A shell's centre is the mean energy of the middle 80% of its filled states, over all its element's atoms, and its marks are the means around their 10% and 90% points. Its count includes its share of the bonds, so a formally empty shell has one too.", "What a shell has below the lowest energy that is counted, as in the 2s bands of N, O and F, is left out, so its count can be short.", "Energies are from the valence-band top, and states are counted down to −12 eV. A shell may have gaps between its marks, so its centre is a mean and needn't be a level. Weight in a distant band can pull a mark far out, and the centre too.", "The shares of the highest filled and the lowest empty state are means over any states that are degenerate with them. Those within 0.3 eV can differ, since a flatter band nearby can outweigh that state.", "The rest of the states lies in shells that aren't named, such as most elements' outer s, or in no orbital, as between the atoms.", "The remaining notes are on the crystal's structure and ground state.", "In a crystal of molecules, the gap in r²SCAN+rVV10 was typically 35 to 45% narrower than by G₀W₀ in our tests."], "values": {"filled_shells": {"C 2p": {"electrons_per_atom": 2.8, "centre_eV": -4.16, "lower_mark_eV": -9.1, "upper_mark_eV": -0.4}, "H 1s": {"electrons_per_atom": 0.7, "centre_eV": -5.86, "lower_mark_eV": -9.7, "upper_mark_eV": -3.0}, "N 2p": {"electrons_per_atom": 3.6, "centre_eV": -3.21, "lower_mark_eV": -9.1, "upper_mark_eV": -0.3}}, "shares_within_0.3_eV_of_the_valence_band_top_percent": {"C 2p": 84, "N 2p": 11, "H 1s": 1, "the rest": 3}, "shares_within_0.3_eV_of_the_conduction_band_bottom_percent": {"C 2p": 77, "N 2p": 17, "H 1s": 1, "the rest": 5}, "shares_of_the_highest_filled_state_percent": {"C 2p": 97, "N 2p": 2, "the rest": 1}, "shares_of_the_lowest_empty_state_percent": {"C 2p": 77, "N 2p": 16, "H 1s": 1, "the rest": 6}}, "structure": {"cell": {"a": 3.703, "b": 5.894, "c": 12.044, "beta": 95.31}, "sites": [["C", "2a", 0, 0.0143, 0], ["C", "2a", 0.1527, 0.1219, 0.5629], ["C", "2a", 0.3242, 0.2762, 0.6411], ["C", "2a", 0.3761, 0.2164, 0.7543], ["C", "2a", 0.4441, 0.4905, 0.6105], ["C", "2a", 0.6047, 0.3682, 0.1927], ["C", "2a", 0.6434, 0.4435, 0.3024], ["H", "2a", 0.2864, 0.0513, 0.7813], ["H", "2a", 0.4119, 0.4552, 0.024], ["H", "2a", 0.7017, 0.202, 0.1711], ["H", "2a", 0.7696, 0.337, 0.3687], ["H", "2a", 0.8536, 0.1363, 0.9468], ["N", "2a", 0.5318, 0.3518, 0.8329]], "relaxed_in": "r²SCAN+rVV10", "starting_structure": "a measured one from the Crystallography Open Database"}, "ground_state": {"method": "r²SCAN+rVV10", "program": "our DFT code", "energy_above_hull_meV_per_atom": 366, "magnetic_order": "none"}, "notes_on_the_results": {"notes": ["The remaining notes are on the crystal's structure and ground state.", "Its volume ends 6% smaller than in the measured structure from which it began. The calculation leaves out thermal and zero-point expansion."]}, "run_times": {"this_property": ["Our DFT code, r²SCAN+rVV10 single point with density of states (26 atoms, 105 k-points, 750-point k-mesh for the density of states): 49 s on 16 vCPUs (AMD EPYC)."]}}